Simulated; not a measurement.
{"formula": "InAlAs2", "space_group": "R3m", "property": "surface energy and band edges", "of": {"face": "(0 1 -1 8)", "terminations": ["As, with InAlAs at 0.12 Å beneath it as cut", "InAlAs, with As at 0.12 Å beneath it as cut"]}, "method": {"name": "r²SCAN+rVV10 on a slab, with HSE06 for the band edges that are marked so", "program": "dft", "known_error": "In our tests on ten faces, ionisation energies were on average 0.4 eV off in HSE06 and 0.8 in r²SCAN, and up to 1.1 and 1.7 too low (MgO), and seven faces' affinities 0.3 and 0.4 eV off on average, and up to 0.9 and 1.2; the surface energy is untested."}, "notes": ["The cut breaks 4.1 Al–As (2.44 to 2.51 Å) and 4.1 In–As (2.59 to 2.63 Å) bonds per nm², for the two new faces together.", "The slab's two sides differ, so its energy and stress are their means, and any pair of numbers is in the order of the terminations.", "The slab is bare and stoichiometric. A learned potential (PET-OMat) chose its cut and starting positions, from which r²SCAN+rVV10 relaxed it, with its middle held. A reconstruction may have been missed."], "caution": "The crystal's structure or ground state is in some doubt; see the notes after the results.", "values": {"mean_surface_energy_J_per_m2": 0.79, "ionisation_energy_eV": [5.19, 5.09], "electron_affinity_eV": [4.09, 4.0], "ionisation_energy_hse06_eV": [5.34, 5.23], "electron_affinity_hse06_eV": [3.95, 3.84], "mean_tensile_surface_stress_averaged_over_directions_N_per_m": 0.6, "outer_atoms_move_out_from_slab_middle_A": [{"As": 0.37}, {"Al": -0.57, "In": -0.42, "As": 0.1}]}, "structure": {"cell": {"a": 4.149, "c": 20.368}, "sites": [["In", "3a", 0, 0, 0], ["Al", "3a", 0, 0, 0.4989], ["As", "3a", 0, 0, 0.1293], ["As", "3a", 0, 0, 0.6186]], "relaxed_in": "r²SCAN+rVV10", "starting_structure": "a guess, made by putting other elements into another crystal's structure, and relaxing or resizing it with learned potentials", "slab": {"atoms": 40, "thickness_A": 20.8, "surface_cell": {"a": 4.15, "b": 11.74, "gamma": 90.0}}}, "ground_state": {"method": "r²SCAN+rVV10", "program": "dft", "energy_above_hull_meV_per_atom": 25, "magnetic_order": "none"}, "notes_on_the_results": {"notes": ["The remaining notes are on the crystal's structure and ground state.", "The crystal lies 25 meV per atom above another structure of this formula, one from Alexandria in space group I-42d.", "At its size, the gap in r²SCAN+rVV10 is typically 20 to 40% too narrow, by our tests, and can be under half the real one."]}, "run_times": {"this_property": ["The learned potential PET-OMat, first guess at the structure, which DFT may not use (4 atoms): 11 s on 4 vCPUs (Intel Xeon).", "The learned potential PET-OMat, screening and relaxations of candidate slabs, 5 runs (at most 128 atoms): from 31 s (1 face) to 2.7 min (12 faces) on 16 vCPUs (AMD EPYC), summing to 5.5 min.", "r²SCAN+rVV10 relaxation in a fixed cell, 4 runs (cell with vacuum): from 29 s (28 atoms, 9 k-points, 4 steps) to 73 s (40 atoms, 12 k-points, 6 steps) on 16 vCPUs (AMD EPYC), summing to 3.0 min.", "r²SCAN+rVV10 single point, 19 runs: from 18 s (24 atoms, 15 k-points, cell with vacuum) to 3.5 min (56 atoms, 56 k-points, cell with vacuum) on 16 vCPUs, summing to 20 min.", "r²SCAN+rVV10 single point, 9 runs: from 8 s (4 atoms, 108 k-points) to 86 s (4 atoms, 2,240 k-points) on 4 vCPUs (AMD EPYC), summing to 3.5 min.", "r²SCAN+rVV10 single point with band energies, 2 runs (40 atoms, cell with vacuum): 51 s (9 k-points, bands at 20 k-points) and 79 s (21 k-points, bands at 21 k-points) on 16 vCPUs (AMD EPYC).", "r²SCAN+rVV10 single point with band energies, 2 runs (4 atoms, bands at 1 k-point): 6 s (64 k-points) and 7 s (196 k-points) on 4 vCPUs (AMD EPYC).", "HSE06 single point with band energies (4 atoms, 196 k-points, bands at 1 k-point): 18 s on 16 vCPUs (AMD EPYC).", "HSE06 single point, 2 runs (28 atoms, cell with vacuum): 4.6 min (4 k-points) and 9.3 min (8 k-points) on 16 vCPUs (AMD EPYC).", "Together these used 12 vCPU-hours.", "These runs were for 7 cuts of its faces together."]}}